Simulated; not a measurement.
{"formula": "Ag4Sb", "space_group": "I4/m", "property": "orbital make-up of the electronic states", "method": {"name": "r²SCAN, with Löwdin's projections of the states", "program": "our DFT code", "known_error": "In our tests on 61 crystals, our DFT code and VASP agreed within 0.05 eV on a centre and 1 point on a share nine times in ten, but another choice of orbitals often changes a share by 10 to 60% of itself, and typically moves a centre by 0.1 eV, or by 0.3 for an early metal's d and 0.7 for a metal's p."}, "notes": ["Our DFT code projects the states on free atoms' orbitals, made orthogonal by Löwdin's method, and our own script averages over energy, so counts and shares are approximate.", "A shell's centre is the mean energy of the middle 80% of its filled states, over all its element's atoms, and its marks are the means around their 10% and 90% points. Its count includes its share of the bonds, so a formally empty shell has one too.", "Energies are from the Fermi level, and states are counted down to −12 eV, or −17 for Sb 5s and Sb 5p. A shell may have gaps between its marks, so its centre is a mean and needn't be a level. Weight in a distant band can pull a mark far out, and the centre too.", "Densities of states are of both spins, and are converged to about 5%, except beside narrow peaks and in dips. Those at the Fermi level are averaged over about 0.1 eV, so beside a steep edge they take in its tail.", "These states are calculated without spin–orbit coupling, which would split Sb 5p."], "caution": "Some of these results are doubtful; see the notes after them.", "structure": {"cell": {"a": 6.682, "c": 4.254}, "sites": [["Ag", "8h", 0.1926, 0.3997, 0], ["Sb", "2a", 0, 0, 0]], "relaxed_in": "r²SCAN", "starting_structure": "a calculated one from the Alexandria database"}, "values": {"filled_shells": {"Ag 4d": {"electrons_per_atom": 9.9, "centre_eV": -4.98, "lower_mark_eV": -6.2, "upper_mark_eV": -3.7}, "Sb 5s": {"electrons_per_atom": 1.8, "centre_eV": -9.53, "lower_mark_eV": -11.0, "upper_mark_eV": -2.5}, "Sb 5p": {"electrons_per_atom": 3.9, "centre_eV": -3.61, "lower_mark_eV": -6.6, "upper_mark_eV": -0.7}}, "states_at_the_fermi_level_per_eV_per_atom": 0.29, "mean_states_per_eV_per_atom_in_ranges_from_the_fermi_level": {"−1.5 to 0 eV": 0.29, "−0.3 to 0 eV": 0.29, "0 to 0.3 eV": 0.28, "0 to 1.5 eV": 0.27}, "shares_at_the_fermi_level_percent": {"Sb 5p": 35, "Ag 4d": 12, "Sb 5s": 5, "the rest": 47}, "states_at_the_fermi_level_per_eV_per_atom_of_its_element": {"Ag 4d": 0.045, "Sb 5s": 0.076, "Sb 5p": 0.52}}, "ground_state": {"method": "r²SCAN", "program": "our DFT code", "energy_above_hull_meV_per_atom": 54, "magnetic_order": "none"}, "notes_on_the_results": {"notes": ["Within 1.5 eV of the Fermi level the density of states, per eV and atom and averaged over about 0.1 eV, is highest (0.36) at −1.45 eV. Within 1.5 eV of the Fermi level it is lowest (0.21) at +0.85 eV.", "The rest of the states lies in shells that aren't named, such as most elements' outer s, or in no orbital, as between the atoms. At the Fermi level it is so large that the named shells are a poor description. Most metals' empty p shells aren't projected on, so their neighbours' counts and shares take in part of that weight."]}, "run_times": {"this_property": ["Our DFT code, r²SCAN single point with density of states (5 atoms, 10×10×10 k-mesh, 18×18×18 k-mesh for the density of states): 21 s on 16 vCPUs (AMD EPYC)."]}}